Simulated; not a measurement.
{"material": "amorphous Mg₀.₈Si₀.₂O₁.₂ on 4H-SiC", "family": "amorphous insulators on GaN and silicon carbide", "design": {"channel": "4H-SiC", "host": "Mg", "guest": "Si", "share": 0.2, "nitrogen": 0}, "what": "one cell of amorphous Mg₀.₈Si₀.₂O₁.₂", "formula": "Mg48O72Si12", "method": "Quenched from the melt with the learned potential PET-MAD, which also gave the vibrations, and relaxed with its cell in r²SCAN (our DFT code). The gap with vibrations is from one snapshot, so its difference from the gap at rest is noisy. A gap is at Γ. It passes over one filled level for every 20 anions, and up to as many empty ones that are spread over fewer than ten atoms. The optical permittivity is from r²SCAN in VASP.", "check_against_measurements": {"summary": "Barriers for holes were compared with 18 photoemission values from three groups, mostly of simple oxides on GaN. A change of insulator within one group's values was 0.63 eV off, against 1.03 eV for predicting no change, but among the metal oxides alone it was hardly better than predicting no change. Barriers for electrons failed the same check (1.6 eV off, no better than no change), and oxynitrides, the interface's own dipole and the other properties are unchecked.", "properties": {"barrier for holes": {"bar": "missed, with an error in a change of 0.63 eV, where 0.5 was allowed and predicting no change gives 1.03", "least_change_taken_as_resolved": "0.65 eV"}}, "failed": {"barrier for electrons": "an error in a change of 1.63 eV, against a bar of 0.50 and 1.60 for predicting no change"}}, "known_limit": "Against 12 measured cases on GaN and SiC, ten of this method's conduction edges were within about 0.8 eV, as often high as low. MgO's was about 3 eV too low, and that of an oxide of Al and Ti 1.5 eV too high. So a change in the barrier for electrons between insulators was no better than predicting none.", "caveats": ["By our own rule, a cell is partly crystallised if its cations' strongest Bragg peak is over half a perfect crystal's. Glassy ones have 0.15 to 0.4 of it, and some lie between.", "The hybrid's gaps of these glasses can miss those of real films by about 2 eV either way. Silica's is 9.9 eV against a measured 8.9 (Afanas'ev and Stesmans, 2000), and MgO's barriers on GaN are 2.3 eV for holes and 0.1 for electrons, against a measured 1.2 and 2.8 (Supardan and colleagues, 2019)."], "quench_ps": 14.4, "partly_crystallised": false, "density_g_cm3": 2.798, "optical_permittivity_zz": 2.656, "gap_ev": {"r2scan": 4.034, "hse06": 5.045, "dielectric_dependent_pbe0": 7.002, "dielectric_dependent_pbe0_with_vibrations": 6.574}, "cations": {"Mg": {"anions_around": 4.604, "median_bond_angstrom": 2.015}, "Si": {"anions_around": 4.0, "median_bond_angstrom": 1.628}}, "largest_force_left_ev_angstrom": 0.034, "structure_from_learned_potential": {"lattice_angstrom": [[11.698, 0.0, 0.0], [0.0, 11.698, 0.0], [0.0, 0.0, 11.698]], "sites_fractional": [["Si", 0.4942, 0.3296, 0.1636], ["O", 0.0009, 0.1324, 0.7907], ["Mg", 0.5084, 0.8229, 0.6413], ["Mg", 0.1146, 0.2549, 0.7825], ["O", 0.3463, 0.4395, 0.8796], ["O", 0.4803, 0.7578, 0.367], ["Mg", 0.6827, 0.1657, 0.2907], ["O", 0.2693, 0.7115, 0.8895], ["O", 0.3907, 0.0134, 0.317], ["O", 0.736, 0.0745, 0.142], ["Mg", 0.3034, 0.4644, 0.268], ["Mg", 0.3166, 0.2927, 0.5769], ["Mg", 0.248, 0.7258, 0.0578], ["O", 0.5363, 0.9627, 0.5456], ["O", 0.8737, 0.7479, 0.632], ["O", 0.3791, 0.3159, 0.0822], ["Mg", 0.6371, 0.6819, 0.3235], ["Mg", 0.4243, 0.0909, 0.1751], ["O", 0.3293, 0.3289, 0.3838], ["O", 0.6325, 0.1416, 0.4464], ["Si", 0.4088, 0.7266, 0.8537], ["Mg", 0.5119, 0.5042, 0.8825], ["Mg", 0.5814, 0.1481, 0.8135], ["O", 0.5655, 0.332, 0.8453], ["Si", 0.7946, 0.4529, 0.3309], ["Mg", 0.1462, 0.586, 0.8772], ["Mg", 0.5164, 0.9237, 0.3796], ["O", 0.2333, 0.1959, 0.6852], ["O", 0.5205, 0.2111, 0.2316], ["O", 0.0132, 0.0543, 0.0598], ["Mg", 0.6623, 0.7195, 0.9911], ["Mg", 0.8196, 0.5623, 0.8919], ["O", 0.9851, 0.8365, 0.4407], ["O", 0.4781, 0.9905, 0.0612], ["Mg", 0.1625, 0.3155, 0.406], ["O", 0.0201, 0.3836, 0.7132], ["O", 0.5883, 0.1683, 0.6568], ["O", 0.5581, 0.5735, 0.4643], ["O", 0.7244, 0.5415, 0.2507], ["Mg", 0.976, 0.8852, 0.6052], ["O", 0.1789, 0.1432, 0.4181], ["O", 0.85, 0.3927, 0.8966], ["O", 0.6057, 0.3594, 0.0876], ["O", 0.0953, 0.9033, 0.2521], ["O", 0.4775, 0.4435, 0.2427], ["Si", 0.7581, 0.7118, 0.7059], ["Mg", 0.0073, 0.8989, 0.1134], ["Mg", 0.837, 0.9007, 0.3627], ["O", 0.8736, 0.0685, 0.3293], ["O", 0.3527, 0.5762, 0.3937], ["Mg", 0.3372, 0.0244, 0.977], ["Mg", 0.5614, 0.3348, 0.6757], ["Mg", 0.3405, 0.5099, 0.7151], ["O", 0.9164, 0.4564, 0.2511], ["Mg", 0.2541, 0.9547, 0.2347], ["Mg", 0.6936, 0.3711, 0.9507], ["Mg", 0.3432, 0.1584, 0.3819], ["O", 0.7011, 0.0666, 0.8781], ["O", 0.2591, 0.5957, 0.1671], ["Si", 0.4454, 0.6574, 0.4595], ["O", 0.0158, 0.6848, 0.2788], ["Si", 0.0072, 0.3513, 0.2517], ["O", 0.4104, 0.8438, 0.7804], ["O", 0.8548, 0.208, 0.6324], ["O", 0.8676, 0.9773, 0.7047], ["Mg", 0.845, 0.6895, 0.2128], ["Mg", 0.7446, 0.2562, 0.5132], ["O", 0.1742, 0.5454, 0.718], ["O", 0.1785, 0.3939, 0.5501], ["O", 0.8571, 0.6744, 0.0321], ["Mg", 0.3204, 0.7082, 0.2817], ["Mg", 0.2311, 0.8584, 0.7711], ["O", 0.7873, 0.7389, 0.3671], ["Mg", 0.1833, 0.0796, 0.5709], ["Mg", 0.6077, 0.5305, 0.135], ["O", 0.7036, 0.382, 0.6167], ["O", 0.657, 0.9249, 0.2841], ["O", 0.749, 0.3219, 0.3457], ["O", 0.39, 0.7211, 0.568], ["O", 0.0997, 0.4973, 0.0114], ["O", 0.4295, 0.4101, 0.6089], ["Si", 0.9267, 0.0999, 0.6772], ["Mg", 0.9013, 0.1177, 0.1674], ["O", 0.2032, 0.7747, 0.3914], ["Mg", 0.1317, 0.1684, 0.0756], ["O", 0.6571, 0.5444, 0.9616], ["Mg", 0.0465, 0.0128, 0.8992], ["Mg", 0.9009, 0.6605, 0.4684], ["O", 0.265, 0.0836, 0.1214], ["Mg", 0.6251, 0.0342, 0.0126], ["Mg", 0.4547, 0.434, 0.4318], ["Si", 0.0938, 0.4676, 0.6285], ["O", 0.135, 0.4101, 0.2489], ["Mg", 0.242, 0.4042, 0.0101], ["O", 0.0148, 0.057, 0.5719], ["O", 0.113, 0.8004, 0.666], ["Mg", 0.8487, 0.3675, 0.7152], ["Mg", 0.242, 0.8098, 0.5504], ["O", 0.599, 0.6974, 0.158], ["Mg", 0.0156, 0.672, 0.6907], ["Mg", 0.6901, 0.5417, 0.5707], ["Mg", 0.4118, 0.2873, 0.9114], ["O", 0.9878, 0.653, 0.8551], ["O", 0.4853, 0.7318, 0.9668], ["O", 0.4219, 0.1288, 0.8657], ["O", 0.9872, 0.2712, 0.1383], ["Mg", 0.3196, 0.0682, 0.7476], ["Si", 0.9631, 0.7375, 0.9635], ["O", 0.6463, 0.7235, 0.6269], ["Mg", 0.4928, 0.8256, 0.1087], ["O", 0.4143, 0.1574, 0.5298], ["O", 0.6817, 0.881, 0.0498], ["O", 0.7799, 0.5736, 0.726], ["O", 0.0749, 0.7443, 0.0491], ["O", 0.8566, 0.8733, 0.1882], ["Mg", 0.7939, 0.9323, 0.8494], ["O", 0.4518, 0.6185, 0.7784], ["O", 0.2729, 0.9555, 0.6296], ["O", 0.0168, 0.5634, 0.5648], ["Mg", 0.0073, 0.1202, 0.4117], ["O", 0.3295, 0.8235, 0.1601], ["O", 0.8125, 0.5151, 0.4523], ["Mg", 0.0922, 0.5727, 0.1669], ["Si", 0.0754, 0.7975, 0.3405], ["Si", 0.5415, 0.1026, 0.5447], ["O", 0.9426, 0.8726, 0.9323], ["O", 0.0008, 0.2823, 0.369], ["Mg", 0.9962, 0.3646, 0.9809], ["Si", 0.732, 0.9326, 0.1681], ["O", 0.7425, 0.7703, 0.8318], ["O", 0.1425, 0.2769, 0.9484], ["O", 0.2115, 0.9877, 0.8723]]}, "structure_after_r2scan": {"lattice_angstrom": [[11.382, 0.146, 0.184], [0.146, 11.565, -0.04], [0.184, -0.04, 11.979]], "sites_fractional": [["Si", 0.5096, 0.3209, 0.1687], ["O", 0.0023, 0.1313, 0.787], ["Mg", 0.5079, 0.823, 0.636], ["Mg", 0.1151, 0.2565, 0.7833], ["O", 0.328, 0.4579, 0.9256], ["O", 0.4716, 0.7627, 0.3724], ["Mg", 0.6924, 0.1552, 0.3036], ["O", 0.2665, 0.7127, 0.8847], ["O", 0.3945, 0.0146, 0.3031], ["O", 0.7366, 0.0753, 0.1389], ["Mg", 0.3083, 0.4588, 0.272], ["Mg", 0.3192, 0.2964, 0.5747], ["Mg", 0.2544, 0.7167, 0.0517], ["O", 0.5448, 0.9611, 0.5412], ["O", 0.8685, 0.7492, 0.6373], ["O", 0.3919, 0.2959, 0.0951], ["Mg", 0.6333, 0.6797, 0.3208], ["Mg", 0.4158, 0.108, 0.1645], ["O", 0.3354, 0.3278, 0.3817], ["O", 0.6457, 0.1503, 0.4618], ["Si", 0.4105, 0.726, 0.8535], ["Mg", 0.4952, 0.5028, 0.8981], ["Mg", 0.5676, 0.1517, 0.8226], ["O", 0.5489, 0.3346, 0.8503], ["Si", 0.806, 0.458, 0.3304], ["Mg", 0.1764, 0.5533, 0.8748], ["Mg", 0.5125, 0.9277, 0.3791], ["O", 0.2372, 0.1977, 0.6828], ["O", 0.5294, 0.2059, 0.2441], ["O", 0.0075, 0.0512, 0.0554], ["Mg", 0.6606, 0.7173, 0.994], ["Mg", 0.8244, 0.5582, 0.8977], ["O", 0.9756, 0.8416, 0.4443], ["O", 0.4729, 0.9952, 0.0586], ["Mg", 0.1658, 0.3028, 0.4012], ["O", 0.0262, 0.3922, 0.7184], ["O", 0.5721, 0.1648, 0.668], ["O", 0.5596, 0.5723, 0.4511], ["O", 0.7365, 0.545, 0.2476], ["Mg", 0.9701, 0.8868, 0.6063], ["O", 0.188, 0.1329, 0.415], ["O", 0.8496, 0.3876, 0.8947], ["O", 0.6252, 0.3468, 0.0932], ["O", 0.0873, 0.9188, 0.2627], ["O", 0.4871, 0.4408, 0.2412], ["Si", 0.7543, 0.7035, 0.7114], ["Mg", 0.0133, 0.8992, 0.1189], ["Mg", 0.8239, 0.9063, 0.3642], ["O", 0.8659, 0.0741, 0.3274], ["O", 0.3475, 0.5753, 0.3881], ["Mg", 0.3304, 0.021, 0.9766], ["Mg", 0.5583, 0.3376, 0.6818], ["Mg", 0.3597, 0.5533, 0.6645], ["O", 0.9376, 0.4615, 0.2573], ["Mg", 0.2533, 0.9595, 0.2347], ["Mg", 0.6883, 0.3659, 0.9454], ["Mg", 0.3575, 0.158, 0.3778], ["O", 0.6945, 0.0676, 0.8792], ["O", 0.2553, 0.5846, 0.1653], ["Si", 0.4402, 0.6537, 0.4517], ["O", 0.0166, 0.6954, 0.2792], ["Si", 0.018, 0.3437, 0.2407], ["O", 0.416, 0.8404, 0.7773], ["O", 0.862, 0.2204, 0.6325], ["O", 0.8603, 0.9863, 0.6995], ["Mg", 0.8423, 0.6963, 0.214], ["Mg", 0.7586, 0.2685, 0.5108], ["O", 0.1928, 0.5396, 0.7072], ["O", 0.1723, 0.3865, 0.5395], ["O", 0.854, 0.6759, 0.0302], ["Mg", 0.3137, 0.7049, 0.2764], ["Mg", 0.2278, 0.8532, 0.7702], ["O", 0.7799, 0.7426, 0.3689], ["Mg", 0.1935, 0.0808, 0.5683], ["Mg", 0.6164, 0.5259, 0.1362], ["O", 0.7011, 0.3878, 0.6174], ["O", 0.6578, 0.9375, 0.288], ["O", 0.7558, 0.3288, 0.3468], ["O", 0.3849, 0.7022, 0.5705], ["O", 0.0853, 0.4994, 0.0182], ["O", 0.4358, 0.415, 0.5958], ["Si", 0.9291, 0.1056, 0.6746], ["Mg", 0.8983, 0.1215, 0.1661], ["O", 0.2012, 0.7814, 0.392], ["Mg", 0.1257, 0.1674, 0.0655], ["O", 0.6519, 0.5406, 0.9661], ["Mg", 0.0384, 0.0101, 0.897], ["Mg", 0.8989, 0.6684, 0.4733], ["O", 0.2541, 0.0814, 0.1195], ["Mg", 0.6263, 0.037, 0.0161], ["Mg", 0.4688, 0.4235, 0.4225], ["Si", 0.1002, 0.4686, 0.6265], ["O", 0.1554, 0.3814, 0.2247], ["Mg", 0.2312, 0.4159, 0.0574], ["O", 0.0188, 0.0578, 0.569], ["O", 0.1096, 0.8019, 0.6652], ["Mg", 0.8489, 0.3829, 0.7157], ["Mg", 0.2361, 0.8105, 0.5495], ["O", 0.5915, 0.6953, 0.1617], ["Mg", 0.0146, 0.6721, 0.6993], ["Mg", 0.6849, 0.5437, 0.5641], ["Mg", 0.3777, 0.2911, 0.9216], ["O", 0.9988, 0.6461, 0.8593], ["O", 0.4775, 0.733, 0.9692], ["O", 0.405, 0.1325, 0.8715], ["O", 0.9807, 0.2722, 0.1301], ["Mg", 0.3155, 0.066, 0.7519], ["Si", 0.9666, 0.7352, 0.962], ["O", 0.6427, 0.7067, 0.6303], ["Mg", 0.4882, 0.8308, 0.1091], ["O", 0.417, 0.1555, 0.5232], ["O", 0.6752, 0.8789, 0.0593], ["O", 0.791, 0.5677, 0.7348], ["O", 0.073, 0.7466, 0.053], ["O", 0.8569, 0.8722, 0.1894], ["Mg", 0.7891, 0.9311, 0.8398], ["O", 0.4549, 0.6118, 0.783], ["O", 0.2803, 0.951, 0.6298], ["O", 0.0208, 0.5687, 0.5695], ["Mg", 0.0136, 0.1054, 0.4032], ["O", 0.3197, 0.8192, 0.1587], ["O", 0.8174, 0.5198, 0.4505], ["Mg", 0.0794, 0.5867, 0.16], ["Si", 0.071, 0.807, 0.3438], ["Si", 0.5466, 0.1036, 0.5503], ["O", 0.9403, 0.868, 0.9207], ["O", 0.008, 0.2697, 0.3522], ["Mg", 0.994, 0.3651, 0.9792], ["Si", 0.7304, 0.9353, 0.169], ["O", 0.7297, 0.7699, 0.8307], ["O", 0.152, 0.2785, 0.9462], ["O", 0.2079, 0.9839, 0.871]]}, "run_times": ["r²SCAN and HSE06 on the channel's crystal in our DFT code (8 atoms): 8 s on 16 vCPUs (Intel Xeon).", "melt, quench and vibrations of the glass with PET-MAD, 6 runs (132 atoms): 2,830 to 3,625 s each on 4 vCPUs (AMD EPYC).", "r²SCAN relaxation of the glass in our DFT code, 6 runs (132 atoms): 139 to 285 s each on 16 vCPUs (AMD EPYC, Intel Xeon).", "levels of the glass in our DFT code, once with HSE06 and twice with dielectric-dependent PBE0, 6 runs (132 atoms): 309 to 537 s each on 16 vCPUs (AMD EPYC, Intel Xeon).", "melt and quench of the insulator on the channel with PET-MAD, 10 runs (301 atoms): 630 to 2,177 s each on 16 vCPUs (AMD EPYC, Intel Xeon).", "r²SCAN relaxation of the stack in our DFT code, 10 runs (397 atoms): 172 to 303 s each on 16 vCPUs (AMD EPYC, Intel Xeon)."]}